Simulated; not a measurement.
{"formula": "MgCrP4O12", "space_group": "C2/c", "property": "relaxed structure and formation energy", "method": {"name": "r²SCAN+U (U = 1 eV on Cr)", "program": "dft", "known_error": "On oxides and halides with a U in our tests, it missed measured formation enthalpies by 0.03 eV per atom and volumes by 1% on average. Its competing phases and elements may have used any of our builds. Put on one zero, their energies agreed within 0.13 meV per atom in nine of ten, but about one magnetic run in fifty ended in another state."}, "notes": ["A learned potential took the relaxation's first steps, and DFT finished it. No distortion of lower symmetry was looked for, except any that an order of spins or orbitals brings, so the crystal may be unstable against one.", "The hull is built from a list of measured and predicted phases of these elements, in the same method. Most of those were relaxed by a learned potential and then loosely by DFT, which in a few left the potential's cell as it was.", "The energies of the metals with a U, and of O₂, F₂ and Cl₂, each have a shift that is fitted to measured formation enthalpies.", "A label such as P1 counts that element's sites, in the structure's order.", "The formation energy is relative to hcp Mg, Cr's fitted energy, black P (measured enthalpies usually start from red P or else from white P, which lies higher) and O₂'s fitted energy.", "Our list of phases has no other structure of this formula, so none was compared.", "The relaxed crystal is itself among the listed phases, one from the Materials Project.", "In our tests on oxides, the gap in r²SCAN with a U missed measured ones by 0.5 eV on average, and was about as often too wide as too narrow.", "r²SCAN+U can choose the wrong magnetic order, or give one to a crystal that really has none."], "caution": "Some of these results are doubtful; see the notes after them.", "structure": {"cell": {"a": 12.267, "b": 8.253, "c": 9.935, "beta": 119.89}, "sites": [["Mg", "4e", 0, 0.5523, 0.25], ["Cr", "4c", 0.25, 0.25, 0], ["P", "8f", 0.0083, 0.2385, 0.475], ["P", "8f", 0.1972, 0.0056, 0.6903], ["O", "8f", 0.0332, 0.3803, 0.4053], ["O", "8f", 0.0321, 0.2605, 0.9067], ["O", "8f", 0.0918, 0.1242, 0.1628], ["O", "8f", 0.1312, 0.1259, 0.5463], ["O", "8f", 0.2008, 0.424, 0.8283], ["O", "8f", 0.2364, 0.0858, 0.84]], "relaxed_in": "r²SCAN+U (U = 1 eV on Cr)", "before_relaxation": {"source": "a calculated one from the Materials Project", "space_group": "C2/c", "cell": {"a": 12.316, "b": 8.387, "c": 10.123, "beta": 119.25}, "sites": [["Mg", "4e", 0, 0.5455, 0.25], ["Cr", "4c", 0.25, 0.25, 0], ["P", "8f", 0.0104, 0.2384, 0.4793], ["P", "8f", 0.1934, 0.0077, 0.6937], ["O", "8f", 0.0317, 0.3741, 0.402], ["O", "8f", 0.0381, 0.2686, 0.9112], ["O", "8f", 0.0788, 0.1115, 0.15], ["O", "8f", 0.1391, 0.1406, 0.5628], ["O", "8f", 0.2049, 0.4235, 0.8234], ["O", "8f", 0.2277, 0.0772, 0.8442]]}}, "values": {"formation_energy_eV_per_atom": -2.509, "energy_above_hull_meV_per_atom": 35, "band_gap_eV": 1.75, "gap_is_direct": true, "least_direct_gap_eV": 1.75, "density_g_per_cm3": 2.99, "volume_Å3_per_atom": 12.11, "magnetic_order": "ferromagnetic", "kind_of_order_is_decided_in_this_method": false, "net_moment_μB_per_formula_unit": 4.0, "dimensions_of_bonding": 3, "is_polar": false, "nearest_neighbours_Å": {"P–O": 1.47, "Mg–O": 1.98, "Cr–O": 2.03}, "neighbours": {"Mg": "6 O (2 at 1.98, 2 at 2.09 and 2 at 2.19 Å) [MgO₆ octahedron, uneven bonds, angles 84 to 96°]", "Cr": "6 O (2 at 2.03, 2 at 2.08 and 2 at 2.35 Å) [CrO₆ octahedron, uneven bonds, angles 81 to 99°]", "P1 and P2": "4 O at 1.47 to 1.61 Å", "O1": "1 P at 1.47 Å and 1 Mg at 1.98 Å", "O2": "1 P at 1.50 Å, 1 Mg at 2.09 Å and 1 Cr at 2.35 Å", "O3 and O4": "2 P at 1.59 to 1.61 Å (135 to 138° apart)", "O5": "1 P at 1.51 Å, 1 Cr at 2.08 Å and 1 Mg at 2.19 Å", "O6": "1 P at 1.47 Å and 1 Cr at 2.03 Å (P–O–Cr 162°)"}, "shortest_distances_of_other_pairs_Å": {"Mg–Cr": 3.26}, "lowest_mixture_of_other_formulas": [{"formula": "MgP2O6", "space_group": "C2/c", "share_of_atoms": 0.5, "formation_energy_eV_per_atom": -2.693}, {"formula": "Cr2P4O13", "space_group": "P2_1/c", "share_of_atoms": 0.422, "formation_energy_eV_per_atom": -2.445, "structure_is_from": "the Materials Project"}, {"formula": "CrPO4", "space_group": "Imma", "share_of_atoms": 0.067, "formation_energy_eV_per_atom": -2.47, "structure_is_from": "the Materials Project"}, {"formula": "P", "share_of_atoms": 0.011}], "energy_above_that_mixture_meV_per_atom": 35}, "notes_on_the_results": {"notes": ["Through its 6 O, Mg shares edges with 2 Cr, and corners with 6 P. Through its 6 O, Cr shares edges with 2 Mg, and corners with 6 P. Through its 4 O, P1 shares corners with 2 Mg, 1 Cr and 2 P (P–O–P 135 to 138°). Through its 4 O, P2 shares corners with 1 Mg, 2 Cr and 2 P (P–O–P 135 to 138°).", "The magnetic order is undecided, since the lowest states are too close to rank with confidence.", "Occupations of the d shells' natural orbitals, out of 1 for each spin, with U = 1 eV on Cr: Cr, majority 0.99 × 2, 0.98, 0.97, 0.19 and minority 0.14, 0.08, 0.05, 0.04, 0.02.", "The electrons with a U may settle in several states, and this is the lowest that a search found in this cell.", "The band gap is direct, at Γ. Both edges of the gap belong to the majority spin. The valence bands are as high at the zone-boundary point k = (1, 0, 0), to within 0.01 eV. Here k is in the reciprocal axes of the conventional cell."]}, "run_times": {"relaxation_and_ground_state": ["The learned potential PET-OMat, first guess at the structure, which DFT may not use (36 atoms): 16 s on 4 vCPUs (AMD EPYC).", "r²SCAN+U single point, 18 runs (spin-polarised): from 6 s (36 atoms, 16 k-points, light settings) to 80 s (72 atoms, 48 k-points) on 16 vCPUs (AMD EPYC), summing to 7.3 min.", "r²SCAN+U search for the lowest filling of the orbitals, 2 runs (36 atoms, 9 k-points, spin-polarised, light settings): 19 to 24 s each on 4 vCPUs (AMD EPYC).", "r²SCAN+U relaxation (36 atoms, 3×3×3 k-mesh, spin-polarised, 9 steps): 36 s on 16 vCPUs (AMD EPYC).", "r²SCAN+U single point with band energies, 2 runs (36 atoms, 96 k-points, spin-polarised): 35 s (bands at 10 k-points) and 55 s (bands at 72 k-points) on 16 vCPUs (AMD EPYC).", "Together these used 2.6 vCPU-hours."]}}